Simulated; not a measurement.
{"material": "amorphous SiO₂/largely crystalline HfO₂ with an oxide layer of 50% Ge and 50% V, at 3.6×10¹⁴ cations/cm²", "family": "thinner and thicker dipole layers between amorphous silica and largely crystalline hafnia", "design": {"dopant": "V", "codopant": "Ge", "share": 50, "cations": 4}, "added_cations_1e14_per_cm2": {"Ge": 1.81, "V": 1.81}, "method": "Learned potentials made this structure. NEP89 quenched the two films, and PET-MAD relaxed them, and then, with every mass set to 25 u, melted the middle of the stack at 5000 K, held it at 3200 K for 4.5 ps, cooled it to 1400 K in 9 ps and then to 100 K, and relaxed it. r²SCAN at 500 eV (PAW, Γ point, dipole correction) then relaxed it for up to 12 steps, towards 0.12 eV/Å. Atoms tagged 0 stayed where the potentials put them, and those tagged 2 moved as one body. The undoped stacks' and crystalline oxides' values were calculated beforehand in the DFT code, with the same PAW files. A threshold shift is the vacuum step of a blank, which is the same stack with a layer of HfO₂, less this stack's. The blank's layer has as many cations as this one. What HSE06 adds to the blank is taken from a blank with eight. No cell was tested for whether bonds still join the silica to the hafnia.", "check_against_measurements": "At this dose the method failed its check. With La, Al and Y, mean shifts from the blank were 0.165 V off, where predicting no shift gives 0.166, though the three came out in the measured order. From the stack with no layer, which wasn't the check's zero, they were 0.05 V off. The measured values were interpolated or scaled from other doses, and the other elements and quantities are unchecked at this one. No measured shift was compared for Ge. No measured shift was compared for V.", "limits": "There is no silicon channel, gate metal or fixed charge, and the layer was put at the interface by hand. The potentials have no explicit long-range electrostatics. PET-MAD's energies favour large dipoles more than r²SCAN's do, so it probably exaggerates differences between layers. The slab's free faces can set its gap. The melt's height is fixed by an assumed volume for each oxide, which the added thickness mostly repeats.", "note": "This is one small glass. Its step scatters from glass to glass by 0.6 to 1.2 V, depending on the layer, so only the mean of many is a prediction. A state's shares are as the DFT code divides it among the atoms, and another division would give other shares.", "zero_of_the_shifts": "The blank only adds HfO₂ to HfO₂, which should shift nothing, yet its vacuum step lies 0.21 ± 0.05 V from that of the stack with no layer, for an unknown cause. So the zero of these shifts is unsure by about that much, and those from the blank were mostly more negative than the measured ones. This layer's mean shift is negative from the blank and positive from the stack with no layer, so the calculation doesn't show which way it moves a threshold.", "threshold_shift_of_all_cells_V": {"mean": -0.14, "standard_error": 0.072, "cells": 121, "mean_from_the_stack_with_no_layer": 0.063}, "r2SCAN": {"vacuum_step_hafnia_less_silica_eV": -2.706, "slab_gap_eV": 2.124, "highest_filled_state_shares": {"O": 0.93, "Si": 0.03, "Hf": 0.0, "Ge": 0.01, "V": 0.02}, "lowest_empty_state_shares": {"O": 0.29, "Si": 0.0, "Hf": 0.04, "Ge": 0.01, "V": 0.65}, "threshold_shift_V": 2.193, "largest_force_left_eV_per_angstrom": 1.126, "dopants": {"Ge": {"effective_coordination_number": 3.91, "oxygen_bond_angstrom": 1.749, "share_of_its_oxygens_on_Si": 0.25, "share_of_its_oxygens_on_Hf": 0.5}, "V": {"effective_coordination_number": 4.02, "oxygen_bond_angstrom": 1.739, "share_of_its_oxygens_on_Si": 0.44, "share_of_its_oxygens_on_Hf": 0.22}}, "Si_O_Si_bridges": 42, "oxygens_on_one_Si": 14, "O_O_bonds": 0}, "structure_from_the_learned_potentials": {"cell_angstrom": [10.5, 10.5, 28.0], "elements": "O O O Si O O Si O O Si Si Si O O Si Si O Si O Si O Si Si Si O O Si O Si O O O Si Si O O Si O O Si O O Si O O O O O O O O O O Si O Si Si O O Si O O O O O O O O Si O O O O Hf Hf O O O O O O O O Hf Hf O O Hf O O O Hf O O O O Hf Hf O O O O Hf O Hf O O O Hf O Hf Hf O O O O O Hf Hf Hf O O O Hf Hf O O Hf O Hf O O O Hf O Hf O O O O Hf O Hf O O Ge O O O V O O O O O Ge V", "tags": "0110111100111100010000100000110111010111101111010000110011100111100010102121122122212112121111111122221112222122121112211221221112222211211222111111111111111", "positions_angstrom": [[9.99, 1.163, 5.262], [6.446, 1.071, 10.589], [5.242, 1.017, 13.026], [6.334, 0.602, 7.051], [10.155, 8.184, 9.205], [8.064, 4.947, 12.834], [8.39, 3.765, 11.752], [0.667, 9.107, 11.293], [8.33, 4.993, 7.754], [7.31, 4.896, 9.018], [0.035, 1.585, 9.106], [4.562, 8.351, 9.887], [8.643, 9.938, 10.564], [0.804, 2.588, 10.073], [10.016, 8.405, 7.642], [2.273, 7.023, 6.872], [2.165, 5.665, 5.973], [7.069, 7.422, 10.966], [5.89, 4.426, 8.338], [10.462, 2.546, 6.051], [2.137, 4.033, 8.043], [7.879, 7.685, 5.828], [3.725, 4.193, 11.599], [8.198, 4.75, 6.137], [9.816, 9.944, 7.141], [5.176, 10.099, 6.499], [4.969, 8.501, 6.721], [7.59, 0.715, 6.033], [5.993, 1.936, 11.87], [7.046, 6.309, 9.769], [8.616, 7.689, 7.266], [4.924, 3.093, 11.568], [0.898, 3.777, 11.12], [9.699, 8.713, 10.659], [2.608, 6.528, 8.396], [7.955, 4.003, 10.218], [9.007, 10.452, 5.816], [4.544, 7.167, 14.321], [3.617, 4.605, 10.042], [7.731, 0.5, 9.774], [4.143, 7.103, 10.773], [3.49, 7.952, 6.277], [7.45, 4.526, 14.26], [8.684, 7.628, 11.34], [8.933, 1.56, 9.448], [4.022, 2.348, 15.446], [8.546, 9.016, 5.064], [10.002, 3.68, 11.948], [6.987, 0.029, 8.416], [0.841, 7.789, 6.921], [8.214, 6.169, 5.294], [1.482, 3.083, 5.69], [6.141, 8.686, 10.461], [3.502, 0.483, 19.055], [6.249, 7.796, 5.983], [5.566, 3.624, 6.939], [2.367, 5.15, 9.203], [6.397, 6.982, 12.395], [0.973, 0.255, 9.369], [2.477, 4.132, 6.458], [10.492, 2.224, 7.633], [7.454, 2.544, 12.313], [2.513, 0.495, 11.716], [3.207, 9.356, 9.851], [4.037, 5.371, 12.625], [5.664, 2.043, 7.251], [4.088, 3.887, 6.31], [4.992, 8.235, 8.31], [1.878, 10.01, 10.549], [6.736, 4.058, 5.89], [1.084, 5.149, 10.235], [9.41, 3.754, 5.707], [3.534, 0.421, 20.922], [6.456, 0.561, 18.579], [2.121, 5.678, 21.407], [5.247, 5.686, 18.963], [2.326, 9.619, 19.248], [8.742, 2.179, 22.886], [8.744, 9.175, 22.887], [7.854, 5.351, 19.25], [1.006, 0.428, 21.121], [6.257, 3.93, 21.122], [0.684, 9.179, 22.933], [7.079, 5.488, 17.426], [10.038, 0.428, 22.514], [7.211, 9.253, 19.37], [4.803, 9.842, 18.961], [2.122, 9.178, 21.407], [5.832, 3.81, 17.252], [8.743, 5.68, 22.889], [9.772, 1.66, 17.956], [8.991, 3.478, 18.941], [7.435, 2.151, 19.351], [9.87, 8.32, 14.918], [6.662, 7.447, 17.68], [2.14, 1.597, 19.268], [5.109, 7.74, 18.888], [9.751, 2.608, 16.017], [8.785, 7.422, 20.929], [3.492, 9.176, 22.88], [8.786, 0.423, 20.93], [0.684, 2.179, 22.934], [1.762, 7.932, 18.037], [3.141, 3.986, 17.62], [1.459, 4.903, 17.37], [6.258, 0.43, 21.121], [3.532, 3.925, 20.924], [1.004, 3.928, 21.119], [4.785, 7.428, 22.508], [9.128, 6.574, 17.353], [7.374, 9.179, 21.414], [2.12, 2.179, 21.406], [10.436, 8.854, 19.126], [5.932, 2.178, 22.935], [1.801, 6.163, 18.994], [5.903, 4.168, 14.396], [1.343, 2.147, 16.03], [4.785, 0.427, 22.507], [10.038, 3.927, 22.513], [0.527, 0.308, 18.754], [8.412, 3.848, 17.14], [1.007, 7.427, 21.12], [6.259, 7.43, 21.123], [4.528, 3.826, 18.878], [4.785, 3.928, 22.508], [5.932, 5.678, 22.936], [3.652, 7.756, 17.658], [9.812, 6.436, 15.536], [8.073, 3.08, 14.844], [7.372, 2.179, 21.413], [3.49, 2.176, 22.877], [3.492, 5.679, 22.878], [0.685, 5.677, 22.933], [10.038, 7.427, 22.513], [4.738, 1.752, 19.028], [8.664, 8.085, 18.591], [3.534, 7.424, 20.922], [3.28, 0.516, 17.307], [0.857, 9.831, 16.943], [8.783, 3.926, 20.93], [7.373, 5.679, 21.415], [5.932, 9.18, 22.935], [5.968, 2.601, 15.66], [8.658, 9.48, 17.192], [2.235, 3.598, 12.034], [9.844, 9.746, 15.914], [6.531, 0.993, 16.702], [0.316, 3.946, 18.539], [9.596, 0.784, 15.189], [4.655, 7.081, 12.73], [4.16, 8.908, 12.511], [2.883, 0.188, 14.47], [1.143, 6.793, 16.488], [7.843, 5.73, 15.314], [0.132, 4.527, 15.674], [3.734, 0.001, 12.905], [2.787, 1.259, 15.841]]}, "structure_after_r2SCAN": {"cell_angstrom": [10.5, 10.5, 28.0], "elements": "O O O Si O O Si O O Si Si Si O O Si Si O Si O Si O Si Si Si O O Si O Si O O O Si Si O O Si O O Si O O Si O O O O O O O O O O Si O Si Si O O Si O O O O O O O O Si O O O O Hf Hf O O O O O O O O Hf Hf O O Hf O O O Hf O O O O Hf Hf O O O O Hf O Hf O O O Hf O Hf Hf O O O O O Hf Hf Hf O O O Hf Hf O O Hf O Hf O O O Hf O Hf O O O O Hf O Hf O O Ge O O O V O O O O O Ge V", "tags": "0110111100111100010000100000110111010111101111010000110011100111100010102121122122212112121111111122221112222122121112211221221112222211211222111111111111111", "positions_angstrom": [[9.99, 1.163, 5.262], [6.639, 1.343, 10.546], [5.413, 0.787, 12.788], [6.334, 0.602, 7.051], [10.153, 8.191, 9.206], [8.265, 5.232, 12.47], [8.341, 3.802, 11.721], [0.66, 9.111, 11.3], [8.33, 4.993, 7.754], [7.31, 4.896, 9.018], [0.129, 1.566, 9.087], [4.575, 8.322, 9.89], [8.626, 9.965, 10.538], [0.946, 2.55, 10.041], [10.016, 8.405, 7.642], [2.273, 7.023, 6.872], [2.165, 5.665, 5.973], [7.066, 7.435, 10.992], [5.89, 4.426, 8.338], [10.462, 2.546, 6.051], [2.137, 4.033, 8.043], [7.879, 7.685, 5.828], [3.67, 4.16, 11.625], [8.198, 4.75, 6.137], [9.816, 9.944, 7.141], [5.176, 10.099, 6.499], [4.969, 8.501, 6.721], [7.59, 0.715, 6.033], [6.0, 1.982, 11.862], [7.068, 6.296, 9.813], [8.616, 7.689, 7.266], [4.764, 2.973, 11.609], [0.862, 3.741, 11.078], [9.689, 8.754, 10.641], [2.608, 6.528, 8.396], [7.845, 3.911, 10.193], [9.007, 10.452, 5.816], [4.512, 7.007, 14.394], [3.564, 4.623, 10.086], [7.798, 0.57, 9.724], [4.157, 7.123, 10.856], [3.49, 7.952, 6.277], [8.365, 5.234, 14.058], [8.669, 7.696, 11.343], [9.037, 1.566, 9.429], [5.08, 2.766, 15.013], [8.546, 9.016, 5.064], [9.935, 3.528, 11.819], [6.987, 0.029, 8.416], [0.841, 7.789, 6.921], [8.214, 6.169, 5.294], [1.482, 3.083, 5.69], [6.13, 8.692, 10.469], [4.373, 1.167, 18.848], [6.249, 7.796, 5.983], [5.566, 3.624, 6.939], [2.338, 5.146, 9.196], [6.383, 7.049, 12.44], [1.03, 0.219, 9.357], [2.477, 4.132, 6.458], [10.492, 2.224, 7.633], [7.28, 2.812, 12.545], [2.528, 0.483, 11.74], [3.251, 9.346, 9.913], [4.118, 5.277, 12.667], [5.664, 2.043, 7.251], [4.088, 3.887, 6.31], [4.992, 8.235, 8.31], [1.898, 9.996, 10.577], [6.736, 4.058, 5.89], [1.026, 5.129, 10.198], [9.41, 3.754, 5.707], [4.402, 1.103, 20.684], [7.274, 1.25, 18.418], [2.989, 6.36, 21.168], [5.88, 6.438, 19.096], [3.17, 10.306, 19.032], [9.61, 2.861, 22.648], [9.612, 9.857, 22.649], [8.631, 5.938, 18.822], [1.874, 1.11, 20.883], [7.125, 4.611, 20.884], [1.552, 9.861, 22.695], [8.095, 6.116, 16.848], [10.906, 1.109, 22.275], [8.074, 9.914, 19.088], [5.652, 10.503, 18.773], [2.99, 9.86, 21.169], [6.852, 4.406, 17.236], [9.611, 6.361, 22.65], [10.674, 2.354, 17.652], [9.807, 4.206, 18.652], [8.358, 2.806, 19.13], [11.045, 9.032, 14.639], [7.508, 7.988, 17.385], [2.994, 2.263, 19.022], [6.016, 8.369, 18.663], [10.754, 3.292, 15.725], [9.653, 8.104, 20.691], [4.36, 9.858, 22.642], [9.654, 1.105, 20.692], [1.551, 2.861, 22.696], [2.655, 8.528, 17.989], [4.136, 4.622, 17.416], [2.441, 5.495, 17.174], [7.126, 1.112, 20.883], [4.4, 4.607, 20.685], [1.872, 4.61, 20.88], [5.653, 8.11, 22.27], [10.01, 7.254, 16.97], [8.242, 9.861, 21.176], [2.988, 2.861, 21.168], [11.25, 9.517, 18.863], [6.799, 2.86, 22.697], [2.738, 6.729, 18.871], [6.973, 5.256, 14.896], [2.374, 2.908, 15.894], [5.653, 1.109, 22.269], [10.906, 4.609, 22.274], [1.369, 0.988, 18.52], [9.4, 4.524, 16.748], [1.875, 8.109, 20.882], [7.126, 8.111, 20.885], [5.505, 4.555, 18.723], [5.653, 4.61, 22.269], [6.8, 6.359, 22.697], [4.514, 8.424, 17.489], [10.98, 7.144, 15.244], [8.955, 3.721, 14.509], [8.24, 2.861, 21.175], [4.358, 2.858, 22.639], [4.36, 6.361, 22.64], [1.553, 6.359, 22.695], [10.905, 8.109, 22.274], [5.6, 2.424, 18.884], [9.502, 8.781, 18.181], [4.402, 8.105, 20.684], [4.226, 1.216, 17.086], [1.779, 10.563, 16.764], [9.65, 4.608, 20.692], [8.241, 6.361, 21.177], [6.8, 9.862, 22.696], [6.914, 3.284, 15.485], [9.596, 10.102, 16.779], [2.149, 3.663, 12.072], [10.895, 10.456, 15.61], [7.473, 1.735, 16.55], [1.159, 4.644, 18.295], [10.635, 1.494, 14.885], [4.653, 7.04, 12.782], [4.009, 8.859, 12.778], [3.284, 0.701, 14.435], [2.108, 7.438, 16.416], [9.112, 6.478, 14.732], [1.185, 5.186, 15.427], [3.814, 0.01, 12.858], [3.706, 1.894, 15.614]]}, "run_times": ["melt and quench of 2 cells with the learned potential PET-MAD, 64 runs (157 atoms): 1,964 to 4,456 s each on 4 vCPUs (AMD EPYC, Intel Xeon).", "r²SCAN relaxation, 128 runs (157 atoms): 90 to 927 s each on 16 vCPUs (AMD EPYC, Intel Xeon).", "HSE06 single point, 4 runs (157 atoms): 409 to 701 s each on 16 vCPUs (AMD EPYC)."]}